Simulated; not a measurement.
{"formula": "La2Mg16Al", "space_group": "R3m", "property": "optical response and colour of a metal", "method": {"name": "r²SCAN", "program": "dft", "known_error": "In our tests on 21 metals, its reflectance near 633 nm missed the measured one by 4 percentage points in the median, but by 19 to 28 in copper, TiN and AuAl₂, and in an earlier test by 38 in VN."}, "notes": ["The spectrum is that of independent particles, without local fields or spin–orbit coupling. The free electrons' damping isn't calculated, but taken as 0.1 eV. The transitions between bands are smeared by 0.1 eV, and their lifetimes, which would smooth peaks and dips, are left out.", "A reflectance is a flat surface's at normal incidence, and the colour is that of its mirror reflection in daylight. They and ε are means over polarisations. The film is free-standing and has that mean ε, and the sunlight is AM1.5G. The sphere is far smaller than the wavelength, and a value for a range is a mean over photon energy. The dip is the lowest clear local minimum from 390 to 750 nm, and its place is only rough.", "r²SCAN misplaces the f levels of La, so the transitions from or to them are unreliable.", "The lowest plasmon is taken as the first energy at which ε₁ rises through zero with an ε₂ under 2, or under 5 if that zero is sharp. The strongest peak of energy loss can lie far higher. Over 8 eV ε₁ often grazes zero, so the plasmon can be many eV wide, and another zero could have counted. Its energy hasn't been tested against measurement."], "structure": {"cell": {"a": 10.263, "c": 15.171}, "sites": [["La", "3a", 0, 0, 0], ["La", "3a", 0, 0, 0.346], ["Mg", "3a", 0, 0, 0.5845], ["Mg", "9b", 0.1642, 0.8358, 0.161], ["Mg", "9b", 0.1678, 0.8322, 0.5077], ["Mg", "9b", 0.1684, 0.8316, 0.8545], ["Mg", "18c", 0.0351, 0.3684, 0.3413], ["Al", "3a", 0, 0, 0.7769]], "relaxed_in": "r²SCAN", "starting_structure": "a calculated one from the Alexandria database"}, "values": {"unscreened_plasma_energy_of_free_electrons_eV": 2.83, "least_unscreened_plasma_energy_over_polarisations_eV": 2.76, "polarisation_of_plasmon_and_onset": "none, as they are those of the mean ε", "lowest_plasmon_eV": 10.87, "interband_onset_eV": null, "reflectance_percent": {"450 nm": 70, "550 nm": 72, "633 nm": 76, "650 nm": 76}, "permittivity_at_633_nm": {"ε1": -21, "ε2": 21}, "dip_in_reflectance": {"wavelength_nm": 470, "reflectance_percent": 70}, "interband_ε2": {"0.5 eV": 102, "0.75 eV": 65, "1 eV": 58, "1.25 eV": 57, "1.5 eV": 50, "2 eV": 20, "3 eV": 10, "5 eV": 1.7}, "plasmonic_quality_−ε1/ε2_at_633_nm": 0.96, "colour_CIELAB": {"L*": 88, "a*": 2, "b*": 2, "C*": 3}, "sunlight_absorbed_by_an_opaque_piece_percent": 27, "daylight_through_a_10_nm_film_percent": 20, "width_of_hyperbolic_range_eV": 0.0, "absorption_of_a_small_sphere_in_water_um2_per_um3": {"400 to 700 nm": 12, "700 to 1350 nm": 2.6}, "mean_interband_ε2_from_800_to_2500_nm": 63}, "ground_state": {"method": "r²SCAN", "program": "dft", "energy_above_hull_meV_per_atom": 19, "magnetic_order": "none"}, "notes_on_the_results": {"notes": ["The free electrons' plasma energy is 2.83 eV (2.8 across c and 3.0 along c). The mean ε₁ first rises through zero at 0.32 eV, but with an ε₂ of 127 that is too damped to count as a plasmon. The lowest zero that is sharp, or has little loss, is the plasmon at 10.87 eV.", "The mean ε₂ of the transitions between bands is already over 1 at 0.3 eV, the lowest energy that is looked at, so no onset is given. A clear window, in which it stays under 1 just above the plasmon, is looked for only where the plasmon lies under 5 eV.", "The absorption of a small sphere of it in water has no strong, clear peak between 0.5 and 5 eV, but rises to 216 μm² per μm³ by 5 eV. The sphere's plasmon needs ε₁ near −3.5 and a small ε₂.", "From 0.96 eV to 1.24 eV, ε₁ is negative for one polarisation and positive for another, and that is the widest of several such stretches. But to count as hyperbolic it has to be larger in size than ε₂ in both, and no such range is 0.05 eV wide. Within that stretch it comes nearest at 1.21 eV, where ε is −2.1 + 58i across c and 2.3 + 56i along c."]}, "run_times": {"this_property": ["r²SCAN single point with independent-particle optics (19 atoms, 175 k-points, 246 bands, k·p interpolation between the k-points): 75 s on 16 vCPUs (AMD EPYC)."]}}